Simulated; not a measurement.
{"formula": "Sr6Ti3MoO14", "space_group": "Pmm2", "property": "magnetic ground state among collinear orders", "method": {"name": "r²SCAN+U (U = 1.4 eV on Ti and 2.7 eV on Mo)", "program": "dft", "known_error": "On oxides and halides with a U in our tests, it told rightly whether a magnet has a net moment or is an antiferromagnet in 158 of 184, missed measured ordered moments by 0.3 μB on average, and gave an order to 10 of 11 that really have none. Its competing phases and elements may have used one too. Put on one zero, their energies agreed within 0.13 meV per atom in nine of ten, but about one magnetic run in fifty ended in another state."}, "notes": ["The moments are spins alone, and a site's is that within a sphere whose radius is about 0.4 of its atom's shortest bond. That holds only a third to three quarters of a 4d or 5d ion's spin.", "A label such as O13 counts that element's sites, in the structure's order.", "With a U, an order of the d orbitals can distort a crystal far more than it really does."], "caution": "Some of these results are doubtful; see the notes after them.", "values": {"magnetic_order": "antiferromagnetic", "kind_of_order_is_decided_in_this_method": false, "net_moment_μB_per_formula_unit": 0.0, "site_moments_μB": {"Mo": [0.99, -0.99], "O13": [0.03, -0.03], "O5": [0.08, -0.08]}, "list_of_orders": [{"order": "the ground state's order (spins opposed in half of the Mo–Mo pairs at 3.93 Å and all at 20.47 Å)", "energy_meV_per_magnetic_atom": -57}, {"order": "spins opposed in half of the Mo–Mo pairs at 3.93 Å and none at 20.47 Å", "energy_meV_per_magnetic_atom": -54}, {"order": "parallel spins", "energy_meV_per_magnetic_atom": 0}, {"order": "spins opposed in none of the Mo–Mo pairs at 3.93 Å and all at 20.47 Å", "energy_meV_per_magnetic_atom": 0.0}, {"order": "spins opposed in all of the Mo–Mo pairs at 3.93 Å and none at 20.47 Å", "energy_meV_per_magnetic_atom": 32}]}, "structure": {"cell": {"a": 3.903, "b": 3.94, "c": 20.499}, "sites": [["Sr", "1a", 0, 0, 0], ["Sr", "1a", 0, 0, 0.1816], ["Sr", "1a", 0, 0, 0.3758], ["Sr", "1d", 0.5, 0.5, 0.5049], ["Sr", "1d", 0.5, 0.5, 0.6875], ["Sr", "1d", 0.5, 0.5, 0.8701], ["Ti", "1a", 0, 0, 0.5909], ["Ti", "1a", 0, 0, 0.7842], ["Ti", "1d", 0.5, 0.5, 0.0865], ["Mo", "1d", 0.5, 0.5, 0.284], ["O", "1a", 0, 0, 0.4958], ["O", "1a", 0, 0, 0.6877], ["O", "1a", 0, 0, 0.8795], ["O", "1b", 0, 0.5, 0.0881], ["O", "1b", 0, 0.5, 0.2834], ["O", "1b", 0, 0.5, 0.5924], ["O", "1b", 0, 0.5, 0.7829], ["O", "1c", 0.5, 0, 0.0876], ["O", "1c", 0.5, 0, 0.2834], ["O", "1c", 0.5, 0, 0.5924], ["O", "1c", 0.5, 0, 0.783], ["O", "1d", 0.5, 0.5, 0.1825], ["O", "1d", 0.5, 0.5, 0.3857], ["O", "1d", 0.5, 0.5, 0.9912]], "relaxed_in": "r²SCAN+U (U = 1.4 eV on Ti and 2.7 eV on Mo)", "starting_structure": "a guess, made by putting other elements into another crystal's structure, and relaxing or resizing it with learned potentials"}, "ground_state": {"method": "r²SCAN+U", "program": "dft", "energy_above_hull_meV_per_atom": 7}, "notes_on_the_results": {"notes": ["By their coarse meshes of k-points, the list's energies can be several meV off.", "The crystal's structure is within 0.1 Å of space group P4mm.", "The crystal's relaxation began in space group P4mm with 24 atoms in the primitive cell, and didn't keep that symmetry.", "The magnetic order is undecided, since the states that were compared may fill their orbitals differently. The values are for the one that ends lowest. Spins are parallel out to 3.90 Å, and opposed in all of the Mo–Mo pairs at 3.94 Å and in all at 5.55 Å. The spins form alternating (011) layers, 3.9 Å apart. In the usual tetragonal axes of the undistorted crystal, they are (101) layers. The pairs that O bridges at over 140° are Mo–O–Mo at 3.90 Å (179°), all parallel; and Mo–O–Mo at 3.94 Å (179°), all opposed.", "This is the lowest state found from seven collinear starts. The list's distances and energies, per Mo, are from rougher runs with fewer k-points, on the structure relaxed from parallel spins. With the two compared states relaxed and with the full k-points, this state lies 65 meV per Mo below parallel spins. The list leaves out further states, from +33 up.", "This order drops a symmetry axis through the Mo ions, whose partly filled d level can then take a filling of its orbitals that parallel spins may have missed. So its difference from parallel spins may not be a coupling of the spins, and the order is in doubt.", "The electrons with a U may settle in several states, and this is the lowest that a search found in this cell. The orbitals with a U have less symmetry than the starting structure, and the atoms were free to follow.", "The ground state's Fermi level lies about 1.2 eV above a gap of about 0.8 eV, with 4 electrons between them for every 48 atoms.", "The crystal comes out as a metal with its U, which suits insulators: a U favours moments, and an order of charges or orbitals that would open a gap can be missed."]}}